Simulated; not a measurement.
{"film": "silicon-rich hydrogenated amorphous silicon nitride (SiN:H) with 13% H", "guest": "Tl", "charge": "+1", "method": "Plane-wave PAW DFT in our DFT code, at Γ, in fixed periodic cells with one added atom of the guest. Many starts were proposed by a learned potential, and r²SCAN found every structure here, with a cutoff of 330 eV, coarse grids and a held total spin. Energies are single points at those structures, with a free spin and the program's search for lower electronic states, in r²SCAN, r²SCAN+rVV10 and PBEsol at 570 eV, and in HSE06 and DD-PBE0 at 510 eV. (The cutoffs are smooth, and the program's warnings quote their upper ends, 10% higher.) Another method may prefer another site, spin or path than r²SCAN's. DD-PBE0 is PBE0 with 1/ε∞ of exact exchange, here 0.25. A full shell with a wide gap was tested for a magnetic state only in r²SCAN. There is no spin–orbit coupling, and no thermal or zero-point term. A cell's highest filled and lowest empty Kohn–Sham levels are given where they lie at the guest, shifted for its images, which can put them outside the gap.", "cells": "The film is modelled by 5 periodic cells, with no surface, which were chosen from 12 for a low energy and a wide gap. Each was built from chosen groups, with no dangling bond, by Wooten, Winer and Weaire's bond switching on our own rough springs, at a chosen 2.6 g/cm³, so its chemistry is assumed, and a deposited film has more defects. The learned potential PET-MAD-S 1.6 then relaxed each, with or without a brief anneal, and kept whichever of 50 or more local disturbances lowered it, and r²SCAN+rVV10 relaxed it to zero stress. This record uses 2 of them.", "check_against_measurements": "This film and charge haven't been checked. In the method's main check, which it missed, singly charged ions' barriers in SiO₂ and As₂Se₃ were about a quarter too low. Six looser comparisons were from 56% too low to 31% too high, and four disputed or doubtful measurements were missed by factors of 2 to 9.", "known_errors": "Cells' barriers scatter by a median 21% of their mean. A missed chain leaves a barrier too high, and a missed site too low. Searched twice as hard from another seed, 11 barriers under 2.8 eV moved by a mean of 7% (37% at worst). Higher ones are usually too high: 11 moved by a mean of 12% (39% at worst), mostly downwards. The RPA, at r²SCAN's structures, differed from 113 full shells' barriers by a mean of 4%, and VASP's r²SCAN from 14 barriers by 1%. In cells four times as large, 9 barriers at charge +1 moved by a mean of 1.4%, and 3 other saddles weren't found again. Real films have rarer and deeper traps, and other defects, than a few small cells do.", "film_alone": {"atoms_in_a_cell": {"Si": 52, "N": 56, "H": 16}, "density_g_per_cm3": 2.63, "r²SCAN_permittivity_at_Γ_as_a_median_of_three_cells": {"static": 7.06, "optical": 4.07}, "gap_at_Γ_eV": {"r²SCAN": 2.62, "r²SCAN+rVV10": 2.59, "PBEsol": 2.21, "HSE06": 3.29, "DD-PBE0": 4.03}, "flaws_summed_over_these_cells": {"Si with 3 bonds": 2}}, "definitions": "A cell's barrier is the highest top on the lowest chain of hops found that takes the guest from its lowest site to a site at least 10 Å away, and counts from the lowest site. The search, in r²SCAN, pulled the guest from the low sites in many directions, ran elastic bands between some of them, converged the saddles that mattered, and relaxed to both sides of each. The other methods were run only at the first site and r²SCAN's one or two highest tops, so they can miss their own highest. It's that atom's own barrier, with no field and no other defect. The charge is the whole cell's, and the barrier has no correction for its images. The film's strain energy is that of its atoms as they stand, with the guest taken away, over the untouched film. Its lasting change compares the last site with the first, each emptied and relaxed. Two of the film's atoms count as bonded up to 0.33 Å over their covalent radii's sum, unless both are Si, Ge, B or P and they share two or more N, O or C neighbours. A bond is listed as broken or made only if their distance also changes by over 0.5 Å, and a metal's contacts with metals, Si or Ge aren't listed.", "this_charge's_mean_energy_over_the_stablest_at_mid-gap_eV": {"r²SCAN": 0.0, "HSE06": 0.0}, "mean_barrier_eV": {"r²SCAN": 3.68, "r²SCAN+rVV10": 3.69, "PBEsol": 3.16, "HSE06": 3.55, "DD-PBE0": 3.57}, "methods_spread_percent_of_r²SCAN's": 14, "methods_agree_on_the_cells'_order": true, "rates": {"about": "log₁₀ of the rate a second of such a move, from each method's mean barrier, with an assumed prefactor of 10¹³ a second, no field, and the film and the charge unchanged. An error of 0.2 eV is 1.5 powers of ten at 400 °C.", "100 °C": {"r²SCAN": -36.7, "r²SCAN+rVV10": -36.8, "PBEsol": -29.7, "HSE06": -34.9, "DD-PBE0": -35.2, "r²SCAN's_slowest_and_fastest_cells": [-53.5, -20.0]}, "400 °C": {"r²SCAN": -14.6, "r²SCAN+rVV10": -14.6, "PBEsol": -10.7, "HSE06": -13.6, "DD-PBE0": -13.7, "r²SCAN's_slowest_and_fastest_cells": [-23.9, -5.3]}}, "by_cell": {"cell 1": {"search": "143 pulls and 8 bands met 27 sites and 6 converged saddles, in 4,557 force calls, of which the last 3,680 gained little or nothing.", "barrier_eV": {"r²SCAN": 2.44, "r²SCAN+rVV10": 2.41, "PBEsol": 1.98, "HSE06": 2.41, "DD-PBE0": 2.42}, "r²SCAN": {"lowest_site": {"film's_bonds_changed": "none", "neighbours_Å": "none (the nearest is H at 2.62)", "cell's_moment_μB": 0, "film's_strain_energy_eV": 0.13, "atoms_within_3.6_Å_of_the_guest_xyz": "H -1.72 0.68 1.86; H -1.78 -1.71 0.98; H -0.94 1.52 -2.30; N 0.59 0.49 3.06; N 0.46 -2.17 2.26; N 2.01 2.47 -0.16; N 0.72 -3.08 -0.51; H 1.65 1.52 -2.59; Si 1.50 -2.91 1.05; N 2.99 0.66 1.60; N -1.84 -2.60 -1.40; Si -1.06 1.05 3.15; Si -1.18 -2.66 1.98; N 2.88 -1.91 0.80"}, "highest_top": {"distance_from_the_lowest_site_Å": 9.0, "film's_bonds_changed_since_then": "none", "neighbours_Å": "H 2.24, N 2.55, N 2.67, N 2.70", "cell's_moment_μB": 0, "film's_strain_energy_eV": 0.86, "atoms_within_3.6_Å_of_the_guest_xyz": "H -2.16 -0.27 0.55; N 1.70 1.11 1.54; N 0.66 -2.37 -1.04; N -1.60 -0.97 -1.94; N -1.26 2.06 1.37; Si -2.70 -0.21 -0.83; N 2.80 -0.82 -0.25; Si 0.46 2.46 1.64; Si 2.87 0.89 0.13; Si 1.99 -1.50 -1.72; Si -1.03 -2.53 -1.45; H -1.58 1.53 2.18; N -2.75 1.48 -1.09; N 2.52 1.51 -1.54; N 0.26 0.83 -3.27; N -1.77 -2.90 0.05; Si 1.91 0.42 -2.81; Si 1.95 0.01 2.91; Si -2.67 2.38 0.38"}, "hops": [{"top_eV": 0.28, "neighbours_at_the_top_Å": "H 2.26", "next_site_eV": 0.05, "neighbours_there_Å": "none (the nearest is H at 2.62)", "guest_moves_Å": 0.0, "film's_largest_move_Å": 1.5, "lesser_sites_passed": 3}, {"top_eV": 0.98, "neighbours_at_the_top_Å": "H 2.23, N 2.72", "next_site_eV": 0.03, "neighbours_there_Å": "none (the nearest is H at 2.38)", "guest_moves_Å": 5.6, "film's_largest_move_Å": 1.5, "lesser_sites_passed": 2}, {"top_eV": 2.44, "neighbours_at_the_top_Å": "H 2.24, N 2.55, N 2.67, N 2.70", "next_site_eV": 2.05, "neighbours_there_Å": "N 2.51, N 2.68, Si 2.82, Si 2.97, Si 3.10", "guest_moves_Å": 5.1, "film's_largest_move_Å": 1.3}], "film's_bonds_changed_at_the_end": "none", "lasting_change_in_the_film_eV": 0.0}}, "cell 2": {"search": "5 paths that a learned potential proposed, 598 pulls and 17 bands met 129 sites and 55 converged saddles, in 23,235 force calls, of which the last 9,217 gained little or nothing.", "barrier_eV": {"r²SCAN": 4.93, "r²SCAN+rVV10": 4.96, "PBEsol": 4.34, "HSE06": 4.7, "DD-PBE0": 4.72}, "r²SCAN": {"lowest_site": {"film's_bonds_changed": "none", "neighbours_Å": "none (the nearest is H at 2.43)", "cell's_moment_μB": 0, "film's_strain_energy_eV": 0.33, "atoms_within_3.6_Å_of_the_guest_xyz": "H 2.31 -0.06 -0.75; H 1.17 -1.84 1.42; H -0.82 0.97 2.40; H -1.25 -1.91 1.56; H -0.90 2.27 -1.54; N -1.80 -1.54 -1.69; N 0.11 0.95 2.83; H 1.91 2.37 0.55; N 1.07 2.78 0.97; N -0.03 2.79 -1.49; N 0.25 -0.73 -3.43; Si 2.84 -0.38 -2.10"}, "highest_top": {"distance_from_the_lowest_site_Å": 10.6, "film's_bonds_changed_since_then": {"broken": {"Si–Si": 1, "Si–N": 1}, "made": {"Si–Si": 1, "Si–N": 1}}, "neighbours_Å": "H 2.09, N 2.60, N 2.64, N 2.65, N 2.67, Si 2.75, Si 2.79", "cell's_moment_μB": 0, "film's_strain_energy_eV": 2.5, "atoms_within_3.6_Å_of_the_guest_xyz": "H 1.66 0.03 1.27; H 0.33 0.53 -2.35; N -2.16 0.40 1.39; N 0.07 2.34 1.22; H -1.65 0.03 -2.06; H 0.77 -2.53 -0.02; N -1.95 -0.82 -1.59; N 2.28 -0.77 -1.18; Si 1.65 1.48 1.54; Si 1.09 -2.11 -1.38; Si -2.73 -0.55 -0.07; Si 1.79 0.27 -2.48; Si -0.97 -2.04 -2.23; Si -1.60 2.02 1.89; N 0.80 -1.66 2.65; H -2.01 1.55 -2.40"}, "hops": [{"top_eV": 2.48, "neighbours_at_the_top_Å": "none (the nearest is H at 2.37)", "next_site_eV": 1.88, "neighbours_there_Å": "H 2.24", "guest_moves_Å": 0.7, "film's_largest_move_Å": 1.4}, {"top_eV": 4.61, "neighbours_at_the_top_Å": "N 2.48, N 2.53, Si 2.62", "next_site_eV": 2.16, "neighbours_there_Å": "N 2.68, Si 2.78", "guest_moves_Å": 6.3, "film's_largest_move_Å": 0.6, "lesser_sites_passed": 2}, {"top_eV": 2.88, "neighbours_at_the_top_Å": "N 2.69, Si 3.03", "next_site_eV": 0.6, "neighbours_there_Å": "H 2.36", "guest_moves_Å": 0.4, "film's_largest_move_Å": 1.3}, {"top_eV": 2.71, "neighbours_at_the_top_Å": "none (the nearest is H at 2.44)", "next_site_eV": 0.74, "neighbours_there_Å": "N 2.76", "guest_moves_Å": 0.2, "film's_largest_move_Å": 1.3}, {"top_eV": 4.93, "neighbours_at_the_top_Å": "H 2.09, N 2.60, N 2.64, N 2.65, N 2.67, Si 2.75, Si 2.79", "next_site_eV": 4.34, "neighbours_there_Å": "H 1.92, N 2.45, N 2.63, Si 2.74", "guest_moves_Å": 5.3, "film's_largest_move_Å": 0.9}], "film's_bonds_changed_at_the_end": {"broken": {"Si–Si": 1, "Si–N": 1}, "made": {"Si–Si": 1, "Si–N": 1}}, "lasting_change_in_the_film_eV": 0.19}}}, "run_times": ["further relaxations at one charge, in r²SCAN at the searches' cutoff, in our DFT code, 2 runs (125 atoms): 45 to 70 s each on one H100.", "a stretch of the search for hops, in r²SCAN at the searches' cutoff, in our DFT code, 4 runs (125 atoms): 313 to 1,476 s each on one H100.", "single points in r²SCAN, with the search for lower states, in our DFT code, 6 runs (124 to 125 atoms): 82 to 526 s each on 8 vCPUs (AMD EPYC 9755).", "single points in r²SCAN, then r²SCAN+rVV10, then PBEsol, with the search for lower states, in our DFT code, 4 runs (125 atoms): 86 to 132 s each on 8 vCPUs (AMD EPYC 9755).", "single points in HSE06, then DD-PBE0, with the search for lower states, in our DFT code, 4 runs (125 atoms): 14 to 16 s each on one H100.", "relaxations of the film with the guest taken out, in r²SCAN at the searches' cutoff, in our DFT code, 2 runs (124 atoms): 162 to 202 s each on 4 vCPUs (AMD EPYC 9755).", "searches for saddles and their ends with a learned potential, and not DFT, 2 runs (125 atoms): 159 to 191 s each on one shared H100.", "saddles from proposed paths, in r²SCAN at the searches' cutoff, in our DFT code (125 atoms): 139 s on one H100."]}